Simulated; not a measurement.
{"material": "amorphous Si₆₄B₁₈H₁₃C₅ at 2.414 g/cm³", "nominal_atomic_percent": {"B": 18.0, "C": 5.0, "H": 13.0, "Si": 64.0}, "how_its_cells_were_made": "Learned potentials (NEPs) cooled 6 melts of about 110 atoms (starting temperature 2300 to 2500 K) at 5 to 89 K/ps, at the stated density. Of several coolings of each, the amorphous one of lowest energy was annealed by the learned potential PET-MAD. The amorphous ones were 6 from NEP89. VASP, in r²SCAN+rVV10 without spin, then relaxed each glass's atoms at 0 K. Springs hindered gas molecules from forming while it was hot. The density is an input. So fast a quench leaves far more dangling bonds than a real film has, and the composition may really crystallise or unmix.", "remarks": ["Some of these results are doubtful; see the notes after them."], "cell": "Number 4 of 6. One cell's values scatter about the glass's.", "atoms_in_the_cell": {"B": 20, "C": 6, "H": 14, "Si": 71}, "structure": {"method": "A learned potential's quench, last relaxed in r²SCAN+rVV10 by our DFT code.", "cubic_cell_side_angstrom": 11.646, "positions_angstrom": {"B": [[4.05, 9.56, 0.26], [6.38, 4.37, 9.15], [4.62, 11.06, 3.15], [2.15, 4.41, 3.39], [10.98, 9.41, 3.75], [7.57, 11.18, 5.32], [0.81, 8.94, 1.05], [5.1, 6.55, 7.54], [1.25, 7.46, 5.37], [2.39, 1.48, 5.06], [4.92, 6.56, 3.17], [0.9, 10.35, 3.91], [1.28, 11.32, 2.59], [3.8, 0.74, 9.76], [6.61, 5.66, 7.86], [0.69, 4.26, 4.32], [6.77, 0.83, 2.38], [5.81, 5.45, 6.34], [5.65, 5.96, 9.26], [0.32, 9.73, 2.44]], "C": [[5.63, 9.74, 0.22], [5.41, 0.65, 9.9], [5.52, 7.1, 1.89], [6.19, 6.8, 10.5], [5.32, 9.63, 3.34], [6.66, 1.17, 0.85]], "H": [[6.29, 1.75, 3.13], [5.75, 1.78, 0.71], [3.32, 10.29, 11.31], [1.56, 9.62, 0.39], [7.62, 6.3, 7.85], [5.78, 1.67, 10.11], [3.59, 8.92, 1.17], [5.69, 0.13, 2.75], [2.38, 2.15, 6.06], [7.17, 4.26, 10.03], [0.48, 0.19, 1.84], [2.36, 2.45, 11.63], [10.47, 10.02, 4.67], [0.48, 3.14, 4.7]], "Si": [[5.83, 5.97, 0.51], [7.55, 4.46, 1.34], [11.14, 7.48, 4.41], [10.2, 11.43, 0.38], [2.17, 9.13, 4.85], [9.07, 11.04, 6.68], [11.46, 9.85, 9.46], [2.76, 11.23, 8.46], [1.19, 5.93, 8.44], [4.47, 4.08, 9.83], [2.08, 5.68, 5.15], [3.46, 10.1, 6.58], [3.83, 5.11, 6.56], [8.31, 0.15, 3.52], [11.58, 6.04, 10.41], [5.12, 8.45, 6.66], [5.96, 0.53, 5.99], [1.96, 9.12, 8.95], [1.16, 2.78, 8.21], [6.38, 11.38, 11.28], [6.4, 6.0, 4.54], [5.29, 2.62, 4.38], [9.52, 5.17, 9.49], [10.7, 5.29, 3.68], [9.55, 7.23, 6.06], [8.54, 10.86, 10.47], [11.47, 2.51, 10.14], [6.32, 9.47, 8.39], [1.56, 7.13, 0.51], [4.05, 4.7, 2.87], [6.54, 9.51, 4.82], [9.14, 2.74, 9.86], [10.11, 9.03, 7.5], [0.56, 4.46, 6.72], [8.09, 6.9, 10.31], [10.7, 0.99, 6.5], [9.65, 10.23, 2.37], [8.3, 8.36, 2.26], [8.47, 8.88, 9.16], [0.6, 0.69, 4.59], [11.51, 3.82, 0.47], [10.19, 1.66, 3.6], [3.12, 0.34, 2.03], [10.0, 5.15, 7.18], [6.79, 3.63, 7.33], [0.55, 0.42, 8.26], [10.15, 1.96, 1.33], [0.49, 0.32, 10.74], [3.42, 2.37, 8.65], [7.93, 7.68, 4.46], [1.78, 4.94, 1.39], [9.32, 7.22, 0.58], [0.82, 7.95, 7.29], [8.06, 2.4, 0.38], [6.29, 0.2, 8.32], [4.66, 2.97, 6.7], [2.67, 0.99, 11.42], [3.08, 2.39, 3.41], [9.2, 3.61, 4.42], [9.07, 3.08, 6.65], [3.98, 4.5, 0.47], [3.12, 7.83, 10.45], [3.49, 6.05, 8.9], [7.07, 4.02, 3.6], [8.54, 0.7, 8.65], [4.23, 8.3, 4.07], [9.84, 5.17, 1.48], [3.91, 0.14, 4.92], [11.12, 8.31, 11.28], [6.07, 8.87, 1.81], [5.46, 8.55, 10.42]]}}, "density": {"method": "It's an input.", "g_per_cm3": 2.41}, "pressure": {"method": "The static pressure at that density, in r²SCAN+rVV10 by our DFT code.", "known_error": "It was within 1.5 GPa of VASP's in 19 films. It depends on the quench, and isn't a prediction of a deposited film's stress.", "gpa": 1.0}, "thermal_conductivity": {"method": "Calculated by the harmonic theory of Allen and Feldman, in r²SCAN+rVV10 without spin, by our plane-wave PAW DFT code. That relaxed the cell's atoms again at its volume, to 0.003 eV/Å, and found its force constants by perturbation theory, at 500 eV and the k-point (¼, ¼, ¼). They were interpolated to 4×4×4 wavevectors. The long-ranged forces of the Born charges are left out in this cell, where the filled and empty levels at that k-point, which may be a defect's, lie within 0.5 eV, and the levels there are smeared by 0.05 eV. A mode's diffusivity sums its couplings to the others by the heat flux, and we gave that sum's delta function a Gaussian's standard deviation of 1.2 meV, which is four spacings of the lower half of the modes. The modes have Bose–Einstein statistics, and the structure is frozen at every temperature. Anharmonicity, the long free paths of sound waves, any electrons' heat and a film's interfaces are left out.", "known_error": "It failed its check, and can read far too low. For 17 films of silicon nitride, silicon and carbon at room temperature, it gave a median 0.7 of the measured value, and 0.4 to 1.0 for eight in ten. It told them apart no better than one constant does. Hydrogenated silicon came out at a third of the measured value, and a bulk diamond-like carbon at under a tenth. Three carbon films read 0.8 to 1.5 at room temperature, and 0.4 to 0.9 at 100 K.", "cautions": ["Some of these results are doubtful; see the notes after them."], "at_300_k_w_per_m_k": 0.729, "along_x_y_and_z_at_300_k_w_per_m_k": [0.691, 0.697, 0.798], "by_temperature_w_per_m_k": {"100 K": 0.433, "150 K": 0.571, "200 K": 0.651, "250 K": 0.698, "300 K": 0.729, "400 K": 0.763, "500 K": 0.78, "600 K": 0.79}, "notes_on_the_results": {"cautions": ["In this cell, halving or doubling the Gaussian changes the value at 100 K by 16%."]}}, "notes_on_the_results": {"remarks": ["The cells together hold free molecules, which a real film might lose: 1 CH4."]}, "run_times": ["r²SCAN+rVV10 relaxation, perturbation theory and Allen–Feldman sums in our DFT code (111 atoms): 777 s on 16 vCPUs (AMD EPYC)."]}